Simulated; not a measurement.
{"formula": "Ta2Pd9Ga", "space_group": "P4/mmm", "property": "electric field gradients and quadrupole couplings", "method": {"name": "r²SCAN", "program": "dft", "known_error": "In our tests on 74 crystals, 83 quadrupole couplings of various elements lay typically 10% from the measured ones, and within 25% four times in five, though small ones can be far off."}, "notes": ["Spin–orbit coupling is left out, which can move the gradients at and beside Ta. In our tests it moved some heavy elements' by next to nothing, and Bi's in Bi₂Se₃ by over half."], "caution": "Some of these results are doubtful; see the notes after them.", "values": {"sites": null}, "structure": {"cell": {"a": 3.918, "c": 11.768}, "sites": [["Ta", "2g", 0, 0, 0.3269], ["Pd", "1c", 0.5, 0.5, 0], ["Pd", "2e", 0, 0.5, 0.5], ["Pd", "2h", 0.5, 0.5, 0.3355], ["Pd", "4i", 0, 0.5, 0.1694], ["Ga", "1a", 0, 0, 0]], "relaxed_in": "r²SCAN", "starting_structure": "a calculated one from the Alexandria database"}, "ground_state": {"method": "r²SCAN", "program": "dft", "energy_above_hull_meV_per_atom": 46, "magnetic_order": "none"}, "notes_on_the_results": {"notes": ["The gradients are for atoms at rest. Vzz is the tensor's principal value of largest size, in 10²¹ V/m², and η its asymmetry. C_Q is the size of eQVzz/h, for ⁶⁹Ga, which has spin 3/2 and Q = +171 mb (Stone, IAEA, INDC(NDS)-0833, 2021). A site's number counts its element's sites in the structure's order. None is given as a value, since a gradient at Ga didn't settle.", "The gradient at Ga didn't settle, since its Vzz of about −0.03 changes by 0.04 on a coarser mesh of k-points.", "Vzz at other sites: Ta +1.16, Pd1 −7.24, Pd2 −7.07, Pd3 −7.61, Pd4 −8.53.", "At another element's site that isn't called unsure, a coarser mesh of k-points may change the gradient by up to a quarter, or by 0.04 × 10²¹ V/m² where it is small."]}, "run_times": {"this_property": ["r²SCAN single point with electric field gradients (12 atoms, 1,024 k-points): 21 s on 16 vCPUs (Intel Xeon).", "r²SCAN single point with electric field gradients (12 atoms, 486 k-points): 52 s on 4 vCPUs (Intel Xeon).", "Together these used 9.1 vCPU-minutes."]}}